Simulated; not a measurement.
{"formula": "Fe3SnC", "space_group": "Pm-3m", "property": "barrier to an atom's migration", "of": {"atom": "C", "mechanism": "vacancy", "path": "the easiest"}, "method": {"name": "r²SCAN in a supercell, on paths from nudged elastic bands in the learned potential PET-OMat", "program": "The DFT code, with UPET 0.3.1 and ASE 3.30 for the paths", "known_error": ""}, "notes": ["The barrier is the least energy, above the lowest form of one isolated vacancy, at which the hops that were found join into an endless path. The energy to make the vacancy, its binding to other defects, and zero-point motion are left out.", "The supercell has 80 atoms and repeats every 11.1 Å, with the crystal's lattice held. The vacancy is neutral, since the crystal is a metal.", "The potential's own figures and the size corrections come from structures that the learned potential PET-OMat relaxed and DFT didn't. The potential was trained on PBE.", "Each energy has its own size correction, for the strain between the defect and its periodic copies, which the potential finds in a cell of 320 atoms.", "The search follows a limited number of forms and hops, and can miss a lower path.", "Fixed settings of the search for hops, unless a run says otherwise: BFGS relaxes the defect's forms to 0.015 eV/Å or for 150 steps, whichever comes first. Each hop is first relaxed halfway along, in up to 5 of the roomiest ways past the atoms in between. Only hops that may bear on a barrier, and a few more, get a band, by one of those ways. Another way gets one only if its middle lies below that band's top, so a lower way can be missed. A band starts with 5 to 9 images between its ends, and has springs of 1 eV/Å² and the improved tangent. FIRE moves it to 0.3 eV/Å or for 25 steps, and then, with its top image climbing and looser limits for the others, to 0.04 eV/Å or for 80 steps. A band that passes a resting place is split there. A top image that hasn't settled is then moved on its own, by BFGS. A hop is given up if its ends relax to other places, if over 0.12 eV/Å is left on its top image, or if an atom jumps over 2.2 Å between images. In a larger cell BFGS relaxes each form and saddle to 0.01 eV/Å or for 110 steps, with a saddle kept from moving along its unstable mode, or along its band if none is found. It counts as lost there if its fastest atom's distance to one of its 4 nearest neighbours changes by over 0.3 Å. Any band still running 120 minutes into the search is stopped, and so is any relaxation at 180 minutes.", "Fixed settings of the denser bands in PET-OMat: up to 12 hops that still have no saddle, and may decide the easiest path or the barrier that was asked for, get such bands from two starts, and keep the lower. Those have 7 to 35 images between their ends, whatever number the run has set, and springs of 5 eV/Å². FIRE moves them whole for up to 250 steps, and only then do their top images climb, by BFGS. They are given up 220 minutes into the search, and in this potential the search's other two limits on time are 180 minutes longer than usual.", "Fixed settings of DFT's correction of a hop: it takes up to 10 quasi-Newton steps, which start from the potential's force constants and move no atom over 0.2 Å. They end once the next is predicted to change the energy by under 0.02 eV, or 0.06 after the last that is allowed, and that change is added. A saddle whose first forces reach 0.15 eV/Å (rms) is also tested by a step off it, if any step is left.", "The values leave out spin–orbit coupling.", "The remaining notes are on the crystal's structure and ground state.", "r²SCAN puts the magnetic metals Cr, Fe and Co too low in energy beside many of their compounds, so one that has been made can seem unstable, most of all where that element is among its competing phases. r²SCAN puts grey tin, the reference for Sn, about 0.1 eV per atom too far below white tin, the metal (against the real difference in Mehl et al., arXiv:2010.07168). So a metal's formation energy can be about 0.1 eV too high for each Sn atom, as our fit to measured intermetallics also finds, with a wide scatter. That changes its energy above the hull only where elemental Sn is a competing phase.", "r²SCAN can give a metal moments that are too large, or that the real one lacks, and can choose the wrong order."], "caution": "Some of these results are doubtful; see the notes after them.", "values": {"barrier_eV": 3.36, "path_crosses_the_crystal": "in all three directions", "hops_calculated_in_DFT": [{"between": "two C sites", "length_Å": 3.93, "direction": "along ⟨100⟩", "saddle_above_the_lowest_form_eV": 3.36}, {"between": "two C sites", "length_Å": 5.56, "direction": "along ⟨110⟩", "saddle_above_the_lowest_form_eV": 3.64}], "neighbours_of_the_moving_atom": {"at_the_limiting_saddle": "2 Fe at 1.80 Å and 2 Sn at 2.29 Å", "nearest_other_atom_there": "Fe at 2.39 Å", "nearest_Fe_there_had_they_not_moved": "1.53 Å", "nearest_Fe_when_it_is_on_its_lattice_site": "6 at 1.96 Å"}, "size_correction_in_the_barrier_eV": -0.06, "by_the_learned_potential_alone": {"barrier_eV": 2.8, "energies_along_the_limiting_hop_without_size_correction_eV": [0.0, 0.67, 1.94, 2.86, 2.61, 2.45, 2.61, 2.86, 1.93, 0.64, 0.0], "limiting_hop_bows_by_Å": 1.8}}, "structure": {"cell": {"a": 3.929}, "sites": [["Fe", "3c", 0, 0.5, 0.5], ["Sn", "1a", 0, 0, 0], ["C", "1b", 0.5, 0.5, 0.5]], "relaxed_in": "r²SCAN", "starting_structure": "a calculated one from the Materials Project"}, "ground_state": {"method": "r²SCAN", "program": "dft", "energy_above_hull_meV_per_atom": 172, "magnetic_order": "antiferromagnetic"}, "notes_on_the_results": {"notes": ["In the potential, and before any correction for the cell's size, the limiting hop has a resting place on the way, 0.41 eV below the saddle.", "The supercell's net moment is 0.0 μB with the vacancy at rest, and 0.6 at the saddle. Each was started from one pattern of spins, and other states of the spins or orbitals, which weren't searched, could shift the barrier.", "On the potential's vacancy and saddle, r²SCAN found forces of 0.19 eV/Å (rms). Relaxing them in r²SCAN moved atoms by up to 0.36 Å. That took 2 steps for the vacancy and 5 steps for the saddle.", "To the potential this lattice is stretched, with a mean tension of 9.1 GPa, which can shift its own values. PET-OMat takes no spins as input, and learned mostly from parallel ones.", "In the supercell the potential has 2.86 eV for the saddle that limits its own easiest path, and on the same structures, with no atom moved, a second potential, MACE-MPA-0, has 3.03 eV.", "The remaining notes are on the crystal's structure and ground state.", "In its magnetic order, a distortion strains the crystal by up to 2.7%, which is averaged out in the structure that is given."]}, "run_times": {"this_property": ["The learned potential PET-OMat, relaxations and nudged elastic bands for a vacancy's hops, then single points of the smaller cell in MACE-MPA-0 (79 atoms, at least 2 paths, minima and saddles relaxed again with 319 atoms): 13 min on 16 vCPUs (AMD EPYC).", "The learned potential PET-OMat, finite-difference Hessian to precondition DFT's steps, 3 runs (79 atoms): 43 to 60 s each on 4 vCPUs, summing to 2.7 min.", "r²SCAN single point, 17 runs (79 atoms, 4×4×4 k-mesh, spin-polarised): 3.3 to 15 min each on 16 vCPUs (AMD EPYC), summing to 2.6 h.", "Together these used 45 vCPU-hours."]}}